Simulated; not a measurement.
{"material": "Hf0.5Zr0.5O2 with Dy on 12.5% of the cation sites and compensating vacancies on 3.12% of the O sites, stress-free", "series": ["Hf0.5Zr0.5O2 with 4 X on cation sites and 2 anion vacancies, in a cell of 32 formula units, stress-free: the element X changes", "Hf0.5Zr0.5O2 with 2n Dy on cation sites and n anion vacancies, in a cell of 32 formula units, stress-free: the number n changes", "Fluorite oxides with 4 Dy on cation sites and 2 anion vacancies, in a cell of 32 formula units, stress-free: the host changes"], "method": "Plane-wave PAW DFT in our DFT code, with static nuclei, in a neutral periodic cell of 32 formula units, Hf14Zr14Dy4O62. Structures were searched with the learned potential PET-MAD, which also proposed the steps, and relaxed on r²SCAN+rVV10's forces at the k-point (¼, ¼, ¼). Values in r²SCAN, PBEsol and LDA are each relaxed again in that functional, on its own lattice, and HSE06's are single points on the r²SCAN+rVV10 structures. Energies, gaps and charges are taken on four k-points that include Γ, after a search for lower electronic states, which also tries spin in the main method, and in the others if the gap is narrow. A gap is between the last filled and the first empty level there, a defect's included. The smooth cutoff is centred at 570 eV, or 510 eV in HSE06. The cell's edges are free and its angles held, but for the monoclinic phase's own. The polar phase's long axis is a, its polar and spacer layers alternate along b, and its polar axis is c. Space groups are those of the pure oxides. Each phase was tested for a plateau by relaxing its atoms further, towards 0.001 eV/Å, and then its cell if they moved, and any fall of over 0.5 meV per formula unit was kept. The cations are in one fixed quasi-random arrangement. The 4f shell of Dy is held in the core. Coordinations are Hoppe's effective ones, with their weighted bond lengths. PET-MAD tried each compensating vacancy or guest anion on each site in turn, separately in each stress-free phase. With several such vacancies that reaches only a few of their arrangements, so a phase's lowest one may lie several to tens of meV per formula unit under the one that is given. The search for the tetragonal phase leans against forms in which Hf and Zr lose their eighth bond, and of two searches for a sevenfold phase, one that keeps it whole is preferred to one that half collapses. Two cells' levels are lined up by the mean electrostatic potential at their O atoms. There is no vibrational, surface or interface energy.", "known_errors": ["The checks against measurements give mean differences, for r²SCAN+rVV10 unless another method is named. Our marks were set beforehand. A value's is in brackets, and changes between compositions or stresses have to be within 50% of their size, with 80% going the right way.", "The polar phase's lattice constants, against measured ones of HfO2 with Ce, Y or Zr and of ZrO2: 0.6% off on 16 values (mark 1%). This met our marks.", "The HSE06 gap, against a film of Hf0.5Zr0.5O2: 6% too high on 1 value (mark 10%). This met our marks.", "The tetragonal phase's energy over the monoclinic's at 0 K, against the heats of that change in hot HfO2 and ZrO2: 28% too high on 2 values (mark 30%); the change is 98% off. This missed our marks.", "Whether the dopants with which one lab found a high remanent polarisation (Y, La, Sr, Ba, Nd, Sm and Er) favour polar over monoclinic HfO2, at 6.25%, more than those with a low one (Al, Ga, In, Mg, Co and Ni): 42 of 42 pairs go the right way. This met our marks. The order within either group wasn't tested.", "Which way HfO2's phases move with more Y, Sr, Ba, Mg or Ce, against experiment: 5 of 6 go the right way. This met our marks. The wrong one is Mg's.", "Other dopants weren't checked, nor the effects of vacancies or strain.", "VASP's r²SCAN+rVV10 differs by 6% on 23 energies (of 36 meV per formula unit on average).", "In undoped crystals, on 33 energies (of 47 meV per formula unit on average), the differences from the RPA are 6% for r²SCAN+rVV10, 33% for r²SCAN, 13% for PBEsol, 35% for LDA and 50% for HSE06.", "A doped cell's stress-free phases are searched twice, the second time harder. So a lower form may remain.", "Another quasi-random arrangement of the dopants changed 84 energies between phases by 24% on average, and 28 meV per formula unit at most."], "doubts": ["Some of these results are doubtful; see the notes after them."], "energy_over_the_polar_phase_meV_per_formula_unit": {"monoclinic (P2₁/c)": {"r²SCAN+rVV10": -13.2, "r²SCAN": -28.4, "PBEsol": -28.2, "LDA": -14.4, "HSE06": -38.4, "methods_agree_on_the_sign": "yes"}, "antipolar orthorhombic (Pbca)": {"r²SCAN+rVV10": -2.0, "r²SCAN": -0.2, "PBEsol": -0.3, "LDA": 0.1, "HSE06": 1.2, "methods_agree_on_the_sign": "too close to tell"}, "tetragonal (P4₂/nmc)": {"r²SCAN+rVV10": -24.8, "r²SCAN": -17.0, "PBEsol": -23.0, "LDA": -38.9, "HSE06": -17.9, "methods_agree_on_the_sign": "yes"}}, "lowest_of_these": {"r²SCAN+rVV10": "tetragonal", "r²SCAN": "monoclinic", "PBEsol": "monoclinic", "LDA": "tetragonal", "HSE06": "monoclinic"}, "r²SCAN+rVV10_over_the_polar_phase_in_two_other_quasi_random_arrangements_searched_once_meV_per_formula_unit": [{"monoclinic": -7.8, "antipolar": -5.5, "tetragonal": -35.9}, {"monoclinic": -18.2, "antipolar": -6.2, "tetragonal": -31.2}], "changes": {"from": "Hf0.5Zr0.5O2, stress-free", "the monoclinic (P2₁/c) phase's energy over the polar phase's, in meV per formula unit": {"r²SCAN+rVV10": 25.7, "r²SCAN": 27.3, "PBEsol": 28.2, "LDA": 29.8, "HSE06": 27.2, "methods_agree_on_the_sign": "yes"}, "the antipolar orthorhombic (Pbca) phase's energy over the polar phase's, in meV per formula unit": {"r²SCAN+rVV10": 14.8, "r²SCAN": 12.8, "PBEsol": 13.7, "LDA": 16.0, "HSE06": 11.7, "methods_agree_on_the_sign": "yes"}, "the tetragonal (P4₂/nmc) phase's energy over the polar phase's, in meV per formula unit": {"r²SCAN+rVV10": -78.7, "r²SCAN": -73.4, "PBEsol": -73.5, "LDA": -78.1, "HSE06": -72.1, "methods_agree_on_the_sign": "yes"}, "the polar phase's gap, in eV": {"r²SCAN+rVV10": -0.42, "r²SCAN": -0.37, "PBEsol": -0.29, "LDA": -0.32, "HSE06": -0.42, "methods_agree_on_the_sign": "yes"}, "the polar phase's last filled and first empty levels, in eV": {"HSE06": [0.0, -0.42]}}, "phases": {"polar orthorhombic (Pca2₁)": {"search": "PET-MAD relaxed 171 starts, of which 169 kept this phase, and r²SCAN+rVV10 refined 18.", "r²SCAN+rVV10": {"a_b_c_A": [5.259, 5.081, 5.129], "volume_per_cation_site_A3": 34.26, "by_element": {"Dy": {"coordination": 6.8, "bond_A": 2.298, "bader_charge_e": 2.2}, "Hf": {"coordination": 6.5, "bond_A": 2.122, "bader_charge_e": 2.72}, "Zr": {"coordination": 6.6, "bond_A": 2.143, "bader_charge_e": 2.68}, "O": {"coordination": 3.4, "bond_A": 2.145, "bader_charge_e": -1.36}}, "mean_anion_shifts_from_fluorite_A": {"tetragonal_along_a": 0.307, "polar_along_c": 0.237, "antipolar_along_c": 0.23}, "rms_shift_from_the_pure_phase_A": 0.19}, "r²SCAN": {"a_b_c_A": [5.277, 5.092, 5.143]}, "PBEsol": {"a_b_c_A": [5.25, 5.075, 5.121]}, "LDA": {"a_b_c_A": [5.199, 5.038, 5.079]}, "gap_eV": {"r²SCAN+rVV10": 4.16, "r²SCAN": 4.21, "PBEsol": 3.74, "LDA": 3.73, "HSE06": 5.3}, "lowest_sites_found": [{"what": "anion vacancy", "bonded_sites": ["Dy", "Hf", "Zr"], "nearest_dopant_A": 2.0, "nearest_vacancy_A": 5.8}, {"what": "anion vacancy", "bonded_sites": ["Hf", "Hf", "Zr"], "nearest_dopant_A": 3.5, "nearest_vacancy_A": 5.8}]}, "monoclinic (P2₁/c)": {"search": "PET-MAD relaxed 171 starts, of which 171 kept this phase, and r²SCAN+rVV10 refined 18.", "r²SCAN+rVV10": {"a_b_c_A": [5.311, 5.159, 5.223], "angles_deg": [90.0, 90.0, 98.8], "volume_per_cation_site_A3": 35.36, "by_element": {"Dy": {"coordination": 6.6, "bond_A": 2.288, "bader_charge_e": 2.2}, "Hf": {"coordination": 6.5, "bond_A": 2.119, "bader_charge_e": 2.71}, "Zr": {"coordination": 6.5, "bond_A": 2.137, "bader_charge_e": 2.68}, "O": {"coordination": 3.4, "bond_A": 2.141, "bader_charge_e": -1.36}}}, "r²SCAN": {"a_b_c_A": [5.338, 5.18, 5.228], "angles_deg": [90.0, 90.0, 99.0]}, "PBEsol": {"a_b_c_A": [5.312, 5.161, 5.213], "angles_deg": [90.0, 90.0, 99.3]}, "LDA": {"a_b_c_A": [5.263, 5.118, 5.173], "angles_deg": [90.0, 90.0, 99.2]}, "gap_eV": {"r²SCAN+rVV10": 4.07, "r²SCAN": 4.11, "PBEsol": 3.61, "LDA": 3.58, "HSE06": 5.17}, "last_filled_and_first_empty_levels'_shifts_from_the_polar_phase_eV": {"HSE06": [-0.02, -0.15]}, "lowest_sites_found": [{"what": "anion vacancy", "bonded_sites": ["Dy", "Hf", "Zr"], "nearest_dopant_A": 2.1, "nearest_vacancy_A": 5.5}, {"what": "anion vacancy", "bonded_sites": ["Hf", "Hf", "Zr"], "nearest_dopant_A": 3.6, "nearest_vacancy_A": 5.5}]}, "antipolar orthorhombic (Pbca)": {"search": "PET-MAD relaxed 171 starts, of which 171 kept this phase, and r²SCAN+rVV10 refined 18.", "r²SCAN+rVV10": {"a_b_c_A": [5.261, 5.064, 5.128], "volume_per_cation_site_A3": 34.16, "by_element": {"Dy": {"coordination": 6.7, "bond_A": 2.295, "bader_charge_e": 2.2}, "Hf": {"coordination": 6.6, "bond_A": 2.125, "bader_charge_e": 2.72}, "Zr": {"coordination": 6.6, "bond_A": 2.143, "bader_charge_e": 2.68}, "O": {"coordination": 3.4, "bond_A": 2.145, "bader_charge_e": -1.36}}}, "r²SCAN": {"a_b_c_A": [5.273, 5.078, 5.142]}, "PBEsol": {"a_b_c_A": [5.253, 5.058, 5.12]}, "LDA": {"a_b_c_A": [5.204, 5.022, 5.078]}, "gap_eV": {"r²SCAN+rVV10": 4.19, "r²SCAN": 4.23, "PBEsol": 3.74, "LDA": 3.72, "HSE06": 5.31}, "last_filled_and_first_empty_levels'_shifts_from_the_polar_phase_eV": {"HSE06": [-0.07, -0.06]}, "lowest_sites_found": [{"what": "anion vacancy", "bonded_sites": ["Dy", "Hf", "Zr"], "nearest_dopant_A": 2.0, "nearest_vacancy_A": 5.3}, {"what": "anion vacancy", "bonded_sites": ["Hf", "Hf", "Zr"], "nearest_dopant_A": 3.6, "nearest_vacancy_A": 5.3}]}, "tetragonal (P4₂/nmc)": {"search": "PET-MAD relaxed 171 starts, of which 171 kept this phase, and r²SCAN+rVV10 refined 18.", "r²SCAN+rVV10": {"a_b_c_A": [5.118, 5.127, 5.132], "volume_per_cation_site_A3": 33.67, "by_element": {"Dy": {"coordination": 7.5, "bond_A": 2.328, "bader_charge_e": 2.21}, "Hf": {"coordination": 6.7, "bond_A": 2.133, "bader_charge_e": 2.73}, "Zr": {"coordination": 7.0, "bond_A": 2.168, "bader_charge_e": 2.7}, "O": {"coordination": 3.5, "bond_A": 2.167, "bader_charge_e": -1.37}}, "rms_shift_from_the_pure_phase_A": 0.31, "share_of_Hf_and_Zr_with_eight_bonds_of_those_that_vacancies_allow": 0.62}, "r²SCAN": {"a_b_c_A": [5.128, 5.139, 5.151]}, "PBEsol": {"a_b_c_A": [5.108, 5.117, 5.124]}, "LDA": {"a_b_c_A": [5.067, 5.074, 5.077]}, "gap_eV": {"r²SCAN+rVV10": 4.44, "r²SCAN": 4.45, "PBEsol": 3.92, "LDA": 3.93, "HSE06": 5.59}, "last_filled_and_first_empty_levels'_shifts_from_the_polar_phase_eV": {"HSE06": [-0.01, 0.28]}, "note": "It's nearer to the cubic phase than to the tetragonal one, and that shift is from the cubic one.", "lowest_sites_found": [{"what": "anion vacancy", "bonded_sites": ["Hf", "Hf", "Zr", "Zr"], "nearest_dopant_A": 4.2, "nearest_vacancy_A": 5.7}, {"what": "anion vacancy", "bonded_sites": ["Dy", "Hf", "Hf", "Zr"], "nearest_dopant_A": 2.2, "nearest_vacancy_A": 5.7}]}, "non-polar orthorhombic (Pbcn)": {"search": "PET-MAD relaxed 395 starts, of which 26 kept this phase, and r²SCAN+rVV10 refined 4.", "not_found": "In r²SCAN+rVV10 it relaxed to a structure nearer to the tetragonal phase. It ended 0.23 Å rms from the pure tetragonal phase, with 0 atoms over 0.7 Å from its sites, and 20% of the way to the polar phase. That end lies at -2.0 meV per formula unit from the polar phase."}}, "r²SCAN+rVV10_structure_of_the_polar_phase": {"cell_A": [[10.519, 0.0, 0.0], [0.0, 10.162, 0.0], [0.0, 0.0, 10.258]], "fractional_positions": {"Dy": "0.0143 0.0040 0.9985; 0.2380 0.5178 0.2699; 0.5001 0.5106 0.5010; 0.4869 0.7449 0.7515", "Hf": "0.0166 0.0103 0.4931; 0.9815 0.2419 0.7502; 0.0080 0.5055 0.5059; 0.9831 0.7417 0.2484; 0.2649 0.2438 0.4980; 0.2395 0.7479 0.5157; 0.5043 0.2352 0.2566; 0.4891 0.2476 0.7575; 0.5177 0.5065 0.9936; 0.4916 0.7371 0.2330; 0.7395 0.0093 0.7524; 0.7673 0.2422 0.0010; 0.7699 0.2438 0.4975; 0.7685 0.7355 0.9943", "Zr": "0.9849 0.2439 0.2458; 0.0184 0.5067 0.0022; 0.9804 0.7395 0.7497; 0.2359 0.0102 0.2489; 0.2375 0.0089 0.7378; 0.2596 0.2309 0.9822; 0.2327 0.5080 0.7502; 0.2644 0.7398 0.0005; 0.5189 0.0073 0.0013; 0.5207 0.0201 0.5191; 0.7399 0.0034 0.2507; 0.7310 0.5073 0.2494; 0.7339 0.5085 0.7474; 0.7611 0.7399 0.4965", "O": "0.1427 0.1478 0.1228; 0.1189 0.1504 0.3725; 0.1348 0.1420 0.6174; 0.1236 0.1457 0.8610; 0.0803 0.4018 0.1761; 0.1739 0.4132 0.4541; 0.0628 0.4083 0.6870; 0.1859 0.4057 0.9328; 0.1295 0.6530 0.1272; 0.1029 0.6466 0.3849; 0.1219 0.6396 0.6310; 0.1151 0.6383 0.8772; 0.0725 0.9072 0.1872; 0.1824 0.9131 0.4197; 0.0814 0.8948 0.6560; 0.1890 0.8948 0.9002; 0.3874 0.1403 0.1272; 0.3760 0.0968 0.3806; 0.3884 0.1290 0.6267; 0.3688 0.0985 0.8720; 0.3920 0.3565 0.3693; 0.3239 0.3508 0.6665; 0.4271 0.3402 0.9281; 0.3899 0.6020 0.1268; 0.3661 0.6754 0.3816; 0.3583 0.6169 0.6283; 0.3643 0.6015 0.8820; 0.3260 0.8514 0.1754; 0.3441 0.8779 0.6249; 0.4339 0.8410 0.9438; 0.6420 0.1396 0.1287; 0.6222 0.1408 0.3815; 0.6381 0.1517 0.6265; 0.6165 0.1443 0.8781; 0.5607 0.4014 0.1663; 0.6704 0.3930 0.4132; 0.5680 0.4101 0.6874; 0.6813 0.4032 0.9264; 0.6339 0.6402 0.1200; 0.6139 0.6456 0.3643; 0.6366 0.6427 0.6204; 0.6250 0.6381 0.8776; 0.5684 0.9119 0.1801; 0.6558 0.8976 0.4261; 0.5760 0.9263 0.6832; 0.6835 0.9076 0.9280; 0.8820 0.1115 0.1309; 0.8668 0.1057 0.3780; 0.8887 0.1039 0.6249; 0.8618 0.1144 0.8722; 0.8201 0.3468 0.1734; 0.9286 0.3434 0.4233; 0.8196 0.3424 0.6703; 0.9354 0.3377 0.9294; 0.8839 0.6068 0.1246; 0.8605 0.6043 0.3753; 0.8795 0.6075 0.6249; 0.8682 0.5976 0.8743; 0.8189 0.8410 0.1706; 0.9221 0.8487 0.4198; 0.8197 0.8451 0.6731; 0.9254 0.8310 0.9176"}}, "notes_on_the_results": {"doubts": ["The cell that is listed as tetragonal is so only on average. It has distorted with the cell's own period, and only 62% of the Hf and Zr that could have eight bonds keep them. An undistorted tetragonal phase would lie higher."]}, "run_times": ["one phase's search with PET-MAD, and its r²SCAN+rVV10 relaxations in our DFT code, 20 runs (94 atoms): 891 to 6,429 s each on 8 vCPUs (AMD EPYC).", "tighter r²SCAN+rVV10 relaxations of the phases in our DFT code, 12 runs (94 atoms): 82 to 261 s each on 8 vCPUs (Intel Xeon).", "r²SCAN+rVV10 single points in our DFT code, with a search for lower electronic states and Bader charges (94 atoms): 1,135 s on 16 vCPUs (Intel Xeon).", "the phases, bands and saddle relaxed again in r²SCAN, in our DFT code, with steps from PET-MAD (94 atoms): 1,302 s on 8 vCPUs (AMD EPYC).", "tighter r²SCAN relaxations of the phases in our DFT code (94 atoms): 428 s on 8 vCPUs (Intel Xeon).", "r²SCAN single points in our DFT code, with a search for lower electronic states (94 atoms): 387 s on 16 vCPUs (AMD EPYC).", "the phases, bands and saddle relaxed again in PBEsol, in our DFT code, with steps from PET-MAD (94 atoms): 834 s on 8 vCPUs (AMD EPYC).", "tighter PBEsol relaxations of the phases in our DFT code (94 atoms): 280 s on 8 vCPUs (Intel Xeon).", "PBEsol single points in our DFT code, with a search for lower electronic states (94 atoms): 213 s on 16 vCPUs (AMD EPYC).", "the phases, bands and saddle relaxed again in LDA, in our DFT code, with steps from PET-MAD (94 atoms): 862 s on 8 vCPUs (AMD EPYC).", "tighter LDA relaxations of the phases in our DFT code (94 atoms): 508 s on 8 vCPUs (Intel Xeon).", "LDA single points in our DFT code, with a search for lower electronic states (94 atoms): 149 s on 16 vCPUs (AMD EPYC).", "HSE06 single points in our DFT code, with a search for lower electronic states (94 atoms): 57 s on one H200.", "r²SCAN+rVV10 single points in our DFT code, with a search for lower electronic states, 2 runs (94 atoms): 144 to 155 s each on 16 vCPUs (AMD EPYC)."]}